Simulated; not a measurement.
{"formula": "YZnAl2", "space_group": "Cmcm", "property": "plasma frequency and Fermi velocity", "method": {"name": "r²SCAN", "program": "The DFT code and BoltzTraP2 26.3.1", "known_error": "In our tests on 28 metals, its plasma frequencies missed the measured ones by 13% in the median and were mostly too high, most of all in the magnets Fe and FeSn, at 1.7 and 2.6 times the measured."}, "notes": ["BoltzTraP2 interpolated the bands from 2208 irreducible k-points. The sums over the Fermi surface are at 300 K, without spin–orbit coupling. The plasma frequency is Drude's, unscreened. All electrons are taken to have one mean free path λ, which isn't calculated. Correlations that make electrons heavier are left out."], "values": {"plasma_frequency_eV": 3.09, "rms_fermi_velocity_1e5_m_per_s": 4.56, "resistivity_times_mean_free_path_1e-16_ohm_m2": 25.2, "lowest_plasma_frequency_eV": 2.51, "highest_plasma_frequency_eV": 3.38, "resistivity_times_mean_free_path_along_best_axis_1e-16_ohm_m2": 21.3, "resistivity_times_mean_free_path_along_worst_axis_1e-16_ohm_m2": 36.9}, "structure": {"cell": {"a": 4.268, "b": 16.124, "c": 8.984}, "sites": [["Y", "4a", 0, 0, 0], ["Y", "4c", 0, 0.1928, 0.25], ["Zn", "8f", 0, 0.3556, 0.5259], ["Al", "4c", 0, 0.3926, 0.25], ["Al", "4c", 0, 0.5511, 0.25], ["Al", "8f", 0, 0.1937, 0.6]], "relaxed_in": "r²SCAN", "starting_structure": "a calculated one from the Alexandria database"}, "ground_state": {"method": "r²SCAN", "program": "dft", "energy_above_hull_meV_per_atom": 43, "magnetic_order": "none"}, "notes_on_the_results": {"notes": ["The plasma frequency is 3.38 eV along a, 3.31 along c and 2.51 along b, with a root mean square of 3.09. On their own k-mesh, these sums have 0.34 states per eV and atom at the Fermi level.", "The resistivity times λ is 21.3 × 10⁻¹⁶ Ω m² along c, 22.3 along a and 36.9 along b, with a harmonic mean of 25.2."]}, "run_times": {"this_property": ["r²SCAN single point with band energies, 10 runs (16 atoms, 160 k-points): from 14 s (bands at 64 k-points) to 37 s (bands at 833 k-points) on 16 vCPUs (AMD EPYC), summing to 4.0 min.", "BoltzTraP2, band interpolation and Boltzmann transport, 5 runs (16 atoms, 6 bands): from 3 s (133 irreducible k-points) to 28 s (2,208 irreducible k-points) on 4 vCPUs (AMD EPYC), summing to 47 s.", "Together these used 68 vCPU-minutes."]}}